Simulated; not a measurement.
{"formula": "Rb2RhU3O12", "space_group": "R-3m", "property": "effective masses", "method": {"name": "r²SCAN without spin–orbit coupling or phonons, as the bare bands' conductivity masses, averaged over each edge's carriers at 300 K", "program": "The DFT code and BoltzTraP2 26.3.1"}, "notes": ["A carrier's mass is the harmonic mean over directions.", "The distance to the next band is the least at one k-point, among the states within 0.1 eV of the edge.", "The masses are averaged over magnetic domains.", "The moments are held in their order, which a real crystal may have lost at 300 K. Another order, even of nearly the same energy, can halve or double a heavy mass.", "In reality an actinide's 5f bands are much changed by spin–orbit coupling and by correlation, which are left out, so the figures for any edge that is made of them are only a rough guide.", "The remaining notes are on the crystal's structure and ground state.", "The magnetic orders were compared without spin–orbit coupling, which is strong on Rh, and can change which is lowest.", "r²SCAN can choose the wrong magnetic order, or give one to a crystal that really has none."], "caution": "Some of these results are doubtful; see the notes after them.", "values": {"electron_mass_mₑ": 24, "electron_masses_by_direction_mₑ": {"in the ab plane": 28, "along c": 18}, "electron_density_of_states_mass_mₑ": 9.9, "effective_density_of_conduction_states_at_300_K_per_cm3": 7.8e+20, "distance_to_the_next_conduction_band_of_its_spin_eV": 1.04, "hole_mass_mₑ": 4.0, "hole_masses_by_direction_mₑ": {"in the ab plane": 3.0, "along c": 13}, "hole_density_of_states_mass_mₑ": 5.7, "effective_density_of_valence_states_at_300_K_per_cm3": 3.4e+20, "distance_to_the_next_valence_band_of_its_spin_eV": 0.0}, "structure": {"cell": {"a": 7.861, "c": 17.864}, "sites": [["Rb", "6c", 0, 0, 0.3666], ["Rh", "3a", 0, 0, 0], ["U", "9d", 0.5, 0, 0.5], ["O", "18h", 0.1199, 0.8801, 0.9391], ["O", "18h", 0.1272, 0.8728, 0.196]], "relaxed_in": "r²SCAN", "starting_structure": "a calculated one from the Alexandria database"}, "ground_state": {"method": "r²SCAN", "program": "dft", "energy_above_hull_meV_per_atom": 75, "magnetic_order": "antiferromagnetic"}, "notes_on_the_results": {"notes": ["HSE06 puts a band edge in another valley, so the masses may differ from these.", "The gap of these bands, 0.29 eV, is well under HSE06's, 1.58, but HSE06 can overstate the gaps of such compounds, so either may be the nearer.", "The real crystal may be a metal, without these band edges.", "The magnetic cell is twice as large as the crystal's primitive cell. That folds the bands, so the next band can be the same one, brought from another wavevector.", "The remaining notes are on the crystal's structure and ground state.", "A distortion to a lower symmetry strains the crystal by up to 0.2% and shifts atoms by up to 0.05 Å, which is averaged out in the structure that is given.", "The ground state's band edges weren't searched for again with spin–orbit coupling, so its gap with that may be too wide.", "Without a U, the gap in r²SCAN of a compound with moments on an open d shell can be several times too narrow."], "on_the_method": {"known_error": "We have no test on magnets or on bands as narrow as its electrons' and holes', whose masses depend strongly on the functional, and whose real carriers often hop as small polarons."}}, "run_times": {"this_property": ["r²SCAN single point with band energies, 5 runs (36 atoms, 75 k-points, spin-polarised): from 48 s (bands at 56 k-points) to 12 min (bands at 320 k-points) on 16 vCPUs, summing to 26 min.", "BoltzTraP2, band interpolation and Boltzmann transport (36 atoms, 10 bands, 590 irreducible k-points): 7 s on 4 vCPUs (Intel Xeon).", "Together these used 6.9 vCPU-hours."]}}